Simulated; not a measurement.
{"formula": "Ni5Pt", "space_group": "Amm2", "property": "electric field gradients and quadrupole couplings", "method": {"name": "r²SCAN", "program": "our DFT code", "known_error": "These runs use our DFT code's usual PAW data, as the ground state did."}, "notes": ["The gradients are for atoms at rest. Vzz is the tensor's principal value of largest size. A coupling is the size of eQVzz/h, for the isotope's tabulated quadrupole moment Q (Stone, IAEA, INDC(NDS)-0833, 2021). A site's number counts its element's sites in the structure's order.", "Spin–orbit coupling is left out, which can move the gradients at and beside Pt. In our tests it moved some heavy elements' by next to nothing, and Bi's in Bi₂Se₃ by over half.", "We haven't compared a gradient at Pt with measurement, so the known error doesn't cover it.", "The gradients are those of the magnetic state, whose order, uneven filling of the orbitals or slight distortion can give a site a gradient or an asymmetry that the structure's symmetry forbids. Where it makes a site's atoms differ, the largest is given. An NQR line leaves out the hyperfine field of that order, which would split it.", "The remaining notes are on the crystal's structure and ground state.", "r²SCAN can give a metal moments that are too large, or that the real one lacks, and can choose the wrong order."], "caution": "Some of these results are doubtful; see the notes after them.", "values": {"sites": {"Ni1": {"Vzz_1e21_V_per_m2": -0.77, "asymmetry": 0.4, "isotope": "61Ni", "quadrupole_coupling_size_MHz": 3.0, "highest_NQR_line_MHz": 1.54}, "Ni2": {"Vzz_1e21_V_per_m2": 0.54, "asymmetry": 0.85, "isotope": "61Ni", "quadrupole_coupling_size_MHz": 2.13, "highest_NQR_line_MHz": 1.19}, "Ni3": {"Vzz_1e21_V_per_m2": -1.44, "asymmetry": 0.38, "isotope": "61Ni", "quadrupole_coupling_size_MHz": 5.63, "highest_NQR_line_MHz": 2.88}, "Ni4": {"Vzz_1e21_V_per_m2": 1.06, "asymmetry": 0.09, "isotope": "61Ni", "quadrupole_coupling_size_MHz": 4.14, "highest_NQR_line_MHz": 2.07}, "Ni5": {"Vzz_1e21_V_per_m2": 1.16, "asymmetry": 0.28, "isotope": "61Ni", "quadrupole_coupling_size_MHz": 4.56, "highest_NQR_line_MHz": 2.31}, "Pt": {"Vzz_1e21_V_per_m2": -10.6, "asymmetry": 0.21, "Vzz_axis": "along b (towards a neighbouring Pt)"}}}, "structure": {"cell": {"a": 4.144, "b": 2.582, "c": 12.954}, "sites": [["Ni", "2a", 0, 0, 0], ["Ni", "2a", 0, 0, 0.3257], ["Ni", "2a", 0, 0, 0.6606], ["Ni", "2b", 0.5, 0, 0.2098], ["Ni", "2b", 0.5, 0, 0.5547], ["Pt", "2b", 0.5, 0, 0.8819]], "relaxed_in": "r²SCAN", "starting_structure": "a calculated one from the Alexandria database"}, "ground_state": {"method": "r²SCAN", "program": "our DFT code", "energy_above_hull_meV_per_atom": 81, "magnetic_order": "ferromagnetic"}, "notes_on_the_results": {"notes": ["By Löwdin's projections in our DFT code, Pt's d orbitals hold 9.03 electrons, and dxy + dx²−y² − (dxz + dyz)/2 − dz² is +0.05, with z along the axis of Vzz. These counts move charge from anions to cations, so they compare only between sites with like neighbours, and to about 0.03 electron. A positive imbalance makes Vzz more positive, but uneven p orbitals, which aren't counted, often outweigh it.", "The gradient at Pt is what is left of large parts that cancel.", "The gradient at Ni1, Ni2, Ni3, Ni4 and Ni5 is less sure than the known error says. In our repeats of gradients over 0.3 × 10²¹ V/m² that passed our other checks, our DFT code's and VASP's sizes differed by over a quarter at 17 of 48 sites of Ni, against 4% of the sites of most other elements.", "At Ni1, Ni2, Ni3, Ni4 and Ni5, a coarser mesh of k-points may change the gradient by up to a quarter, or by 0.04 × 10²¹ V/m² where it is small.", "Where the asymmetry is near 1, Vzz's sign and axis say little.", "The remaining notes are on the crystal's structure and ground state.", "Another structure of this formula, one from Alexandria in space group Cmmm, lies 73 meV per atom below the crystal."]}, "run_times": {"this_property": ["Our DFT code, r²SCAN single point with electric field gradients (6 atoms, 6,000 k-points, spin-polarised): 1.8 min on 16 vCPUs (Intel Xeon).", "Our DFT code, r²SCAN single point with electric field gradients on a coarser k-mesh as a check (6 atoms, 2,880 k-points, spin-polarised): 2.0 min on 16 vCPUs (Intel Xeon).", "Our DFT code, r²SCAN single point (6 atoms, 1,260 k-points, spin-polarised): 4.2 min on 4 vCPUs (AMD EPYC).", "Together these used 77 vCPU-minutes."]}}